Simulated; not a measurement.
{"formula": "SrAc2H8", "space_group": "Immm", "property": "refractive index and optical absorption", "method": {"name": "r²SCAN by independent particles, moved to HSE06's gap, without excitons, local fields, phonons or spin–orbit coupling", "program": "dft", "known_error": "In our tests on 54 crystals with direct gaps over 1.2 eV, it missed the refractive index measured below the gap by 3% on average, while Abbe numbers were about a quarter too high, and absorption near the edge was often only half the measured."}, "notes": ["The onsets share the error of HSE06's gap. In our tests on 150 semiconductors to which it gave 1 to 4 eV, HSE06 missed the measured gap by 0.3 eV on average, and was up to about 1 eV too narrow in ionic ones.", "Coordinates of k are in the reciprocal axes of the conventional cell.", "The remaining notes are on the crystal's structure and ground state.", "The gap in r²SCAN is typically 20 to 30% too narrow, by our tests."], "caution": "Some of these results are doubtful; see the notes after them.", "structure": {"cell": {"a": 4.189, "b": 5.681, "c": 12.507}, "sites": [["Sr", "2a", 0, 0, 0], ["Ac", "4i", 0, 0, 0.3229], ["H", "4h", 0, 0.2257, 0.5], ["H", "4j", 0.5, 0, 0.1858], ["H", "8l", 0, 0.2664, 0.1528]], "relaxed_in": "r²SCAN", "starting_structure": "a calculated one from the Alexandria database"}, "values": {"refractive_index_at_long_wavelengths": 2.23, "electronic_permittivity": 4.96, "refractive_index_at_589_nm": 2.35, "refractive_index_at_589_nm_by_polarisation": {"along a": 2.38, "along b": 2.34, "along c": 2.33}, "birefringence_at_long_wavelengths": 0.036, "birefringence_at_589_nm": 0.041, "abbe_number": null, "onset_of_direct_absorption_at_1_per_μm_eV": 3.54, "onset_above_band_gap_eV": 1.12, "onset_of_direct_absorption_at_10_per_μm_eV": 3.7, "direct_absorption_at_589_nm_per_μm": 0, "efficiency_of_an_ideal_solar_cell_0.5_μm_thick_by_direct_absorption_percent": 0.7}, "ground_state": {"method": "r²SCAN", "program": "dft", "energy_above_hull_meV_per_atom": 0, "magnetic_order": "none"}, "notes_on_the_results": {"notes": ["Every transition is moved up by 0.43 eV, which makes the least direct gap 3.54 eV, as in HSE06. The band gap in HSE06 is 2.42 eV, and without phonons nothing is absorbed between the two.", "The transition across r²SCAN's least direct gap, at a point near k = (0.16, 0, 1), is allowed: its Kane energy 2|p|²/m is 1.52 eV, as a mean over polarisations (0.00 along a, 0.00 along b and 4.6 along c).", "Some polarisation reaches 1 per μm at 3.54 eV, and at 3.75 eV all of them do, a spread of 0.21 eV. By axis, it is first reached at 3.59 eV along a, 3.75 eV along b and 3.54 eV along c.", "Up to 11 eV, the mean ε₂, smoothed by 0.1 eV, has peaks of 6.4 at 4.2 eV and 6.9 at 6.1 eV.", "The mean index rises by 0.1051 from 656 to 486 nm, for an Abbe number of 12.9, which doesn't count, since with phonons the crystal would absorb some of that light across its indirect gap.", "Sunlight (AM1.5G) offers 7.3 mA/cm² above the band gap of 2.42 eV, of which a film 500 nm thick on a mirror, with no reflection at its front, absorbs 0.4 by direct transitions. With only the radiative loss of a perfect absorber with that gap, a film's efficiency would be 0.7%. With so indirect a gap a real film also absorbs with a phonon's help, as silicon does, and could be far more efficient."]}, "run_times": {"this_property": ["HSE06 single point with band energies (11 atoms, 72 k-points, bands at 5 k-points): 15 s on 16 vCPUs (AMD EPYC).", "r²SCAN single point with independent-particle optics, 2 runs (11 atoms, 120 k-points): 10 s (1 k-point for the optics, 47 empty bands) and 2.1 min (62 empty bands, k·p interpolation between the k-points) on 4 vCPUs (AMD EPYC).", "Together these used 13 vCPU-minutes."]}}